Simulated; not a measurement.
{"property": "core-level binding energies and their shifts (XPS)", "surface": "bare Ru(0001)", "species": "HNMe2 (dimethylamine), adsorbed whole. Its N is bonded to 1 Ru of the surface.", "structure_from": "r²SCAN+rVV10 in our DFT code relaxed it, after a search with a learned potential. It's the lowest structure found in which the adsorbate stays whole, and its reactions, which may lead lower, weren't searched for. In that functional it lies at -1.60 eV from the clean slab and the free adsorbate.", "series": ["Core levels after adsorption of ammonia and the methylamines on bare Ru(0001), changing the number of methyl groups", "Core levels after adsorption of the secondary amines on bare Ru(0001), changing the alkyl groups", "Core levels after adsorption of HNMe2 on the close-packed faces of bare metals, changing the metal", "Core levels after adsorption of HNMe2 on the metals, nitrides and oxides that meet in selective deposition, changing the surface", "Core levels after adsorption of HNMe2 on Ru(0001), changing how the surface is ended"], "slab": "The slab was cut from the bulk crystal, with 4 atomic layers. The lowest 2 are held at the bulk's places. Here its cell has 64 Ru, 2 C, N and 7 H in all, on 1.01 nm², which makes 0.99 of the added species per nm².", "definition": "A binding energy is the energy that takes one electron out of that atom's core shell, with the other electrons relaxed and the nuclei held, as in the main line of an X-ray photoelectron spectrum (XPS). It counts from the Fermi level. For a shift from a gas, the clean face's work function is added. A shift is this line less the other, so that a positive one is a higher binding energy. Its initial-state part is the change in the depth of the shell's Kohn–Sham level without a hole, and its final-state part is the rest, which is negative where the hole is better screened. Satellites, multiplets and vibrations are left out.", "method": "Plane-wave PAW DFT in VASP 6.6.1, in r²SCAN, RPBE and PBEsol, all on that one structure, with a cutoff of 450 eV, real-space projectors, Gaussian smearing of 0.15 eV, a shifted 3×3 mesh, and the Coulomb kernel cut off across the vacuum. The PAW files are Ru, C, N_GW and H. Each energy is the difference of two self-consistent total energies, with and without the hole (ΔSCF). The hole is spherical and has no spin, and the rest of the core is frozen. The runs have no spin. The electron goes to the Fermi level. Our own classical correction, for a charge and its mirror image with the calculated dipole, takes out the repulsion of the hole's periodic images. Charges are Bader's, from critic2, and count the hole's own. They're only a rough guide to a shift, since a hole makes its atom's basin swell, and the border between two atoms of one element moves easily. So a species' gain of Bader electrons overstates what the hole draws from the slab, most of all where its atom is bonded to the surface. A bond here is a distance within about 0.4 Å of the sum of two covalent radii.", "scale": "The calculation gives only differences, so each functional is made to match one measured line of each element, which no shift depends on: N 1s at 405.52 eV in NH3 gas (as given by Jana and Herbert, 2023); C 1s at 290.84 eV in CH4 gas (as given by Wang and Chong, 2025); Ru 3d5/2 at 280 eV from the Fermi level in ruthenium (as given by the X-Ray Data Booklet).", "known_errors": "Our lab check was on faces of metals, clean and with atoms or small molecules. r²SCAN missed 19 measured shifts of the substrate's own top atoms by 0.07 eV on average, or 20% of their mean size (RPBE by 0.06 eV and PBEsol by 0.06 eV), and by 0.1 at most, and had the right sign in 15 of the 15 of 0.2 eV or more. It missed 34 binding energies by 0.20 eV on average, or 0.05% (RPBE by 0.26 eV and PBEsol by 0.27 eV), and by 0.7 at most. In a change of those from one species or surface to another it missed by 0.29 eV, or 23% of the changes' mean size. That met our own marks. It had no case like this one, with such a species on this sort of substrate, so these values' errors may be larger. On the molecules by which we chose the PAW files, r²SCAN's shifts differed on average from those of all-electron PySCF, whose whole core relaxes, by 0.04 eV for N (1%; 8 molecules; 0.02 eV in the final-state part alone), 0.05 eV for C (1%; 10 molecules; 0.03 eV in the final-state part alone) and 0.34 eV for Ru (5%; 3 molecules; 0.07 eV in the final-state part alone). In tests on Al, Cu or Ru, a line moved by 0.02 eV on average and 0.07 at most with the holes twice as far apart, at the same coverage (6 holes, in PBEsol); by 0.01 eV on average and 0.02 at most with a finer k-mesh (6 holes, in PBEsol); by 0.04 eV on average and 0.14 at most with a cutoff of 600 eV and exact projectors (6 holes, in r²SCAN). At the top of a tall species the holes' distance moved one by 0.11 eV. No thicker slab of a metal was tested. No shift of a surface species from a free molecule was checked against measurements, and such a one also has the error of the face's vacuum level. The lines are for this coverage, and include the field of the species in the other cells. In three PBEsol tests outside metals, a quarter of the coverage moved a line by 0.14 to 0.37 eV, or 14 to 27% of the species' change to the vacuum level. A line also depends on its structure: bonds 0.02 Å shorter moved one molecule's Hf 4f by 0.22 eV.", "substrate": {"about": "Its own lines are of a hole in a supercell of 96 atoms of the bulk crystal, at the slab's calculated lattice. The scales' crystals have lattices of their own, so even a pure metal's line can differ a little from the one that sets its scale.", "binding_energy_eV": {"Ru 3d5/2": {"r²SCAN": 279.99, "RPBE": 280.0, "PBEsol": 279.99}}, "clean_face's_work_function_eV": {"r²SCAN": 5.05, "RPBE": 4.87, "PBEsol": 5.17}, "work_function_with_the_species_in_r²SCAN_eV": 3.99}, "lines": [{"line": "N 1s", "atom": "N1", "which_is": "N in HNMe2, bonded to H and 2 C, and to Ru of the surface", "atoms_like_it_with_itself": 1, "bond_lengths_ang": {"H": [1.02], "C": [1.47, 1.47], "surface Ru": [2.23]}, "height_over_the_clean_face's_outermost_heavy_atom_ang": 2.3, "binding_energy_eV": {"r²SCAN": 399.89, "RPBE": 399.91, "PBEsol": 399.92}, "shifts": [{"from": "free HNMe2's N bonded to H and 2 C", "eV": {"r²SCAN": 0.08, "RPBE": -0.06, "PBEsol": 0.13}, "initial-state_part_in_r²SCAN_eV": 3.16, "final-state_part_in_r²SCAN_eV": -3.08}], "in_r²SCAN": {"bader_charge_without_and_with_the_hole_e": [-1.12, -1.21], "species'_gain_of_bader_electrons_with_the_hole": 0.46, "correction_for_the_hole's_images_already_included_eV": -0.03}}, {"line": "C 1s", "atom": "C2", "which_is": "C in HNMe2, bonded to 3 H and N", "atoms_like_it_with_itself": 2, "bond_lengths_ang": {"H": [1.09, 1.09, 1.1], "N": [1.47]}, "height_over_the_clean_face's_outermost_heavy_atom_ang": 2.9, "binding_energy_eV": {"r²SCAN": 285.58, "RPBE": 285.55, "PBEsol": 285.44}, "shifts": [{"from": "free HNMe2's C bonded to 3 H and N", "eV": {"r²SCAN": -0.77, "RPBE": -0.94, "PBEsol": -0.8}, "initial-state_part_in_r²SCAN_eV": 1.83, "final-state_part_in_r²SCAN_eV": -2.6}], "in_r²SCAN": {"bader_charge_without_and_with_the_hole_e": [0.28, -0.81], "species'_gain_of_bader_electrons_with_the_hole": 0.4, "correction_for_the_hole's_images_already_included_eV": -0.05}}, {"line": "Ru 3d5/2", "atom": "Ru3", "which_is": "surface Ru bonded to 9 Ru, and to N of the species", "atoms_like_it_with_itself": 1, "bond_lengths_ang": {"Ru": "2.62 to 2.73", "species N": [2.23]}, "height_over_the_clean_face's_outermost_heavy_atom_ang": 0.1, "binding_energy_eV": {"r²SCAN": 279.83, "RPBE": 279.83, "PBEsol": 279.86}, "shifts": [{"from": "the substrate's own line", "eV": {"r²SCAN": -0.16, "RPBE": -0.17, "PBEsol": -0.14}, "initial-state_part_in_r²SCAN_eV": -0.14, "final-state_part_in_r²SCAN_eV": -0.02}], "in_r²SCAN": {"bader_charge_without_and_with_the_hole_e": [0.1, -0.18], "correction_for_the_hole's_images_already_included_eV": 0.0}}], "agreement_of_the_functionals": {"shifts_whose_sign_they_agree_on": 2, "shifts_whose_sign_they_disagree_on": 0, "other_shifts_within_0.1_eV_of_zero_in_one_or_more": 1, "their_mean_span": "0.13 eV, or 39% of the shifts' mean size"}, "clean_face's_top_atoms'_binding_energies_in_r²SCAN_eV": ["Ru bonded to 9 Ru, 0.0 Å deep: 279.65", "Ru bonded to 12 Ru, 2.0 Å deep: 280.16"], "structure": {"about": "In Å, with z along the outward normal. The atoms with lines are numbered, and the rest of the species and the slab's nearest atoms follow.", "cell_ang": [[10.788, 0.0, 0.0], [-5.394, 9.343, 0.0], [0.0, 0.0, 21.0]], "atoms": ["N1 0.00 0.00 0.00", "C2 0.13 1.31 0.65", "Ru3 -0.06 0.03 -2.22", "C -1.06 -0.79 0.65", "H -1.07 -1.80 0.25", "H -0.89 -0.84 1.74", "H -2.03 -0.32 0.46", "H 0.88 -0.50 0.12", "H 0.99 1.85 0.24", "H 0.26 1.20 1.74", "H -0.77 1.90 0.46", "Ru -1.40 0.80 -4.35", "Ru 1.31 2.38 -2.30", "Ru -0.05 -1.53 -4.34", "Ru 1.29 0.80 -4.34", "Ru -1.41 -2.33 -2.30", "Ru -1.42 2.38 -2.31", "Ru -2.78 0.04 -2.31", "Ru 1.31 -2.33 -2.31", "Ru 2.67 0.03 -2.31"]}, "run_times": ["the ground state of a slab in VASP, in PBEsol and then RPBE and then r²SCAN (74 atoms): 1,746 s on 16 vCPUs (AMD EPYC).", "a core hole of a slab in VASP, in PBEsol and then RPBE and then r²SCAN, 3 runs (74 atoms): 1,122 to 1,928 s each on 16 vCPUs (AMD EPYC, Intel Xeon)."]}